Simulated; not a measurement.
{"series": "Capture at the levels of Cl_O–H_i in α-Al₂O₃", "what_changes": "the charge", "about": "These values are gathered from the members' own records, and the series may have further members that aren't given here. A pair of members is compared in the methods that have both. The methods disagree on it if two put it in opposite orders, each by more than any stated margin, and it's otherwise too close to tell if one is within that margin. Signs are counted likewise. A percentage is null where the mean size is within the margin. Agreement between methods doesn't show that they're right.", "quantities": [{"quantity": "the level above the valence band, in eV", "methods_and_checks": ["DFT, in supercells of 120 to 224 sites, with the screened hybrid HSE06, r²SCAN with 1/ε∞ of exact exchange (DD-r²SCAN), the middle-range hybrid HISS and plain r²SCAN. Each has its own band edges and its own curves, along the line between the two charges' minima. A small v is a vacancy. HSE06's levels passed their lab check, missing 55 measured ones, mostly in Si, Ge and GaN, by 0.13 eV on average (10% of the gap), while HISS's and r²SCAN's failed it. HSE06's differences within a host missed by 0.14 eV, nearly their own mean size, its only three in oxides were about 0.4 eV too shallow, and no gate oxide or silicon nitride was checked."], "members": [{"member": "(+3/+2)", "note": "It's outside the gap in r²SCAN.", "HSE06": 0.4, "DD-r²SCAN": 1.45, "HISS": 0.9, "r²SCAN": -0.23}, {"member": "(+1/0)", "note": "+1 is never the stable charge.", "HSE06": 4.1, "DD-r²SCAN": 5.2, "HISS": 4.72, "r²SCAN": 3.36}], "agreement": {"margin": 0.03, "all methods": {"on_each_pair's_order": {"disagree": 0}}, "DD-r²SCAN against HSE06": {"on_each_member's_sign": {"disagree": 0}, "on_each_pair's_order": {"disagree": 0}, "mean_difference": 1.08, "mean_absolute_difference_as_percent_of_the_mean_size": 47.8, "mean_absolute_difference_in_changes_between_members_as_percent_of_their_mean_size": 1.4}, "HISS against HSE06": {"on_each_member's_sign": {"disagree": 0}, "on_each_pair's_order": {"disagree": 0}, "mean_difference": 0.56, "mean_absolute_difference_as_percent_of_the_mean_size": 24.9, "mean_absolute_difference_in_changes_between_members_as_percent_of_their_mean_size": 3.2}, "r²SCAN against HSE06": {"on_each_pair's_order": {"disagree": 0}, "mean_difference": -0.685, "mean_absolute_difference_as_percent_of_the_mean_size": 30.4}}}, {"quantity": "the mean of the two charges' relaxation energies, in eV", "methods_and_checks": ["DFT, in supercells of 120 to 224 sites, with the screened hybrid HSE06, r²SCAN with 1/ε∞ of exact exchange (DD-r²SCAN), the middle-range hybrid HISS and plain r²SCAN. Each has its own band edges and its own curves, along the line between the two charges' minima. A small v is a vacancy. These missed their lab check: 20 in HSE06, mostly in GaN, were too large by 0.17 eV on average (53% of their mean), as an offset and not a factor, though changes within a host were good to 28%."], "members": [{"member": "(+3/+2)", "note": "HSE06's and r²SCAN's rest on an extended curve.", "HSE06": 1.4, "DD-r²SCAN": 1.6, "HISS": 1.59, "r²SCAN": 1.15}, {"member": "(+1/0)", "note": "+1 is never the stable charge.", "HSE06": 2.46, "DD-r²SCAN": 2.71, "HISS": 2.72, "r²SCAN": 2.38}], "agreement": {"margin": 0.03, "all methods": {"on_each_member's_sign": {"disagree": 0}, "on_each_pair's_order": {"disagree": 0}}, "DD-r²SCAN against HSE06": {"on_each_member's_sign": {"disagree": 0}, "on_each_pair's_order": {"disagree": 0}, "mean_difference": 0.225, "mean_absolute_difference_as_percent_of_the_mean_size": 11.7, "mean_absolute_difference_in_changes_between_members_as_percent_of_their_mean_size": 4.7}, "HISS against HSE06": {"on_each_member's_sign": {"disagree": 0}, "on_each_pair's_order": {"disagree": 0}, "mean_difference": 0.225, "mean_absolute_difference_as_percent_of_the_mean_size": 11.7, "mean_absolute_difference_in_changes_between_members_as_percent_of_their_mean_size": 6.6}, "r²SCAN against HSE06": {"on_each_member's_sign": {"disagree": 0}, "on_each_pair's_order": {"disagree": 0}, "mean_difference": -0.165, "mean_absolute_difference_as_percent_of_the_mean_size": 8.5, "mean_absolute_difference_in_changes_between_members_as_percent_of_their_mean_size": 16.0}}}, {"quantity": "the classical barrier to capturing a hole, in eV, where the level is in the gap and the curves give one under 2.5", "methods_and_checks": ["DFT, in supercells of 120 to 224 sites, with the screened hybrid HSE06, r²SCAN with 1/ε∞ of exact exchange (DD-r²SCAN), the middle-range hybrid HISS and plain r²SCAN. Each has its own band edges and its own curves, along the line between the two charges' minima. A small v is a vacancy. These missed their lab check: half of 16 in HSE06 were 0.12 to 2.3 eV where the measured activation energy is under 0.09, so a high one doesn't show that the real capture is slow."], "members": [{"member": "(+3/+2)", "DD-r²SCAN": 0.0, "HISS": 0.07}, {"member": "(+1/0)", "note": "+1 is never the stable charge."}]}]}